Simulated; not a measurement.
{"material": "amorphous As₂₈Ge₈Se₅₉S₅", "family": "infrared chalcogenide glasses", "design": {"base": "Se", "second": "As", "second_percent": 28, "third": "S", "third_percent": 5, "fourth": "Ge", "fourth_percent": 8}, "nominal_atomic_percent": {"As": 28.0, "Ge": 8.0, "S": 5.0, "Se": 59.0}, "method": "One cell of this glass, which learned potentials quenched from the melt and DFT then relaxed. One cell's values scatter about the glass's. The melts were cooled under a load, which was chosen to bring six trial glasses near their measured densities. So fast a quench leaves more disorder than a real glass has, and the composition may really crystallise or unmix. VASP then calculated the cells in r²SCAN+rVV10 at one k-point, without spin. A cell counts as relaxed if no force is over 0.15 eV/Å. A learned potential proposes how the ions follow a strain or a field, and directions in which it slides are pinned. That can leave one cell's modulus a fifth too high. The moduli are Voigt's averages, an upper bound. Neighbours are counted within 0.4 Å of the sum of their covalent radii but not across four-membered rings, and their means are over the atoms. The mean bond length averages each kind of bond's median. The formation energy is from the elements' crystals and molecules, whose runs had their own cutoff and k-meshes, with no correction. The electrons' responses are plain r²SCAN's. The spectrum is of independent electrons on a finer mesh, with the empty bands raised by HSE06's shift. Tauc's line is fitted where α is 100,000 to 400,000 per cm. The index is at 1550 nm, from that spectrum alone. The index leaves out the defects' absorption, below the Tauc gap or under 0.25 eV in r²SCAN. A nearly gapless cell's index can be a fifth from the others'.", "check_against_measurements": {"summary": "Against measurements on chalcogenide films and glasses, this method's mean error, and its root-mean-square error in a change, were: density 3% low and 4% (32 cases, and 1 with no value); Young's modulus 14% low and 20% (32 cases); index 7% high and 11% (18 cases); dielectric constant κ 4% high and 24% (8 cases, and 2 with no value); Tauc gap 22% low and 29% (27 cases). Over amorphous materials of all sorts, they were 1% high and 2% for 50 bond lengths, and 1% high and 13% for 53 coordination numbers. Between like materials the Tauc gap did no better than predicting no change. There were too few cases to judge dielectric constant κ. No formation energy or thermal conductivity was compared.", "properties": {"density": {"bar": "met", "least_change_taken_as_resolved": "10%"}, "Young's modulus": {"bar": "missed, with an error in a change of 20%, against a bar of 13% and 44% for predicting no change", "least_change_taken_as_resolved": "22%"}, "refractive index": {"bar": "missed, with an error in a change of 11%, against a bar of 3.5% and 22% for predicting no change", "least_change_taken_as_resolved": "13%"}, "mean bond length": {"bar": "missed, with an error in a change of 2.7% among films, against a bar of 2% and 22% for predicting no change", "least_change_taken_as_resolved": "4%"}, "mean coordination number": {"bar": "missed, with an error in a change of 13% (15% among films), against a bar of 10% and 69% for predicting no change", "least_change_taken_as_resolved": "17%"}}, "failed": {"Tauc gap, between like materials": "an error in a change of 29%, against a bar of 9% and 24% for predicting no change"}}, "atoms_in_the_cell": {"As": 28, "Ge": 8, "S": 5, "Se": 59}, "density_g_per_cm3": 4.246, "youngs_modulus_gpa": 15.807, "mean_coordination": 2.44, "mean_bond_length_angstrom": 2.399, "formation_energy_ev_per_atom": -0.087, "bulk_modulus_gpa": 12.593, "shear_modulus_gpa": 6.123, "failures": [], "structure_from_the_learned_potential": {"cubic_cell_side_angstrom": 14.337, "positions_angstrom": {"As": [[2.291, 0.801, 12.689], [0.087, 13.411, 3.301], [11.51, 14.284, 7.761], [5.291, 12.889, 9.085], [10.629, 10.05, 7.669], [1.355, 11.485, 8.851], [10.709, 4.561, 2.649], [3.825, 7.603, 13.428], [1.53, 7.88, 8.754], [1.921, 4.462, 7.409], [13.812, 8.57, 13.087], [7.914, 13.462, 7.232], [5.862, 9.308, 10.917], [13.971, 9.543, 6.638], [1.958, 0.593, 7.684], [10.527, 3.929, 13.642], [9.398, 0.704, 0.8], [5.876, 0.242, 0.111], [14.273, 2.386, 10.878], [1.932, 7.64, 2.029], [4.738, 10.82, 2.862], [1.256, 7.716, 6.309], [11.147, 10.833, 12.686], [6.301, 5.697, 12.495], [8.92, 8.513, 12.814], [3.599, 2.212, 5.195], [10.427, 13.616, 10.989], [8.818, 0.439, 4.051]], "Ge": [[9.214, 3.282, 6.653], [8.736, 6.832, 6.505], [6.633, 8.397, 3.958], [4.965, 2.475, 11.895], [12.099, 11.853, 4.869], [11.416, 3.042, 9.442], [3.023, 13.4, 1.734], [11.48, 7.833, 0.87]], "S": [[3.58, 9.52, 4.384], [6.168, 0.617, 12.237], [3.703, 8.654, 11.444], [7.089, 14.329, 9.139], [12.206, 13.213, 9.624]], "Se": [[13.046, 9.635, 0.808], [2.404, 12.059, 10.981], [11.98, 2.064, 11.528], [10.436, 1.795, 5.244], [4.176, 1.528, 7.463], [1.317, 1.477, 5.53], [4.932, 8.197, 5.596], [9.039, 2.046, 13.196], [4.239, 13.04, 3.72], [3.001, 9.788, 8.364], [2.482, 12.646, 7.065], [14.217, 4.8, 10.365], [6.98, 10.725, 3.693], [12.069, 13.084, 2.834], [11.912, 3.125, 1.122], [13.244, 13.172, 6.521], [0.034, 5.665, 6.476], [6.327, 11.666, 7.258], [3.41, 4.58, 5.505], [6.9, 0.585, 5.481], [2.383, 1.398, 1.917], [8.71, 8.661, 8.044], [3.982, 6.294, 2.254], [5.91, 11.699, 11.127], [8.065, 2.005, 2.401], [9.25, 8.743, 0.864], [9.532, 11.345, 10.975], [0.894, 5.969, 0.596], [8.593, 6.18, 12.059], [8.735, 7.369, 4.211], [9.983, 11.033, 5.489], [13.639, 10.121, 4.342], [10.519, 5.261, 6.484], [4.323, 12.722, 14.213], [1.052, 12.125, 1.492], [1.953, 6.19, 12.822], [12.815, 2.059, 7.793], [0.055, 1.171, 2.113], [13.07, 10.142, 11.401], [11.937, 6.949, 13.056], [9.243, 5.278, 0.882], [6.234, 4.072, 10.705], [12.066, 8.204, 7.17], [11.986, 5.309, 9.787], [3.125, 1.769, 10.599], [6.385, 4.239, 0.115], [6.756, 5.796, 7.267], [5.792, 7.69, 1.833], [3.113, 6.098, 8.807], [0.635, 2.473, 13.171], [12.085, 6.591, 2.784], [6.667, 9.268, 13.197], [9.159, 2.607, 8.958], [7.847, 13.231, 0.334], [2.562, 9.228, 0.391], [6.912, 3.679, 6.146], [0.746, 13.506, 11.845], [11.592, 13.197, 13.053], [4.219, 3.482, 13.916]]}}, "structure_relaxed_by_dft": {"cubic_cell_side_angstrom": 14.313, "positions_angstrom": {"As": [[2.313, 0.795, 12.633], [14.309, 13.415, 3.362], [11.495, 14.226, 7.789], [5.323, 12.859, 9.076], [10.691, 9.962, 7.801], [1.485, 11.426, 8.847], [10.72, 4.557, 2.558], [3.817, 7.558, 13.372], [1.633, 7.855, 8.736], [1.917, 4.403, 7.388], [13.807, 8.627, 13.022], [7.962, 13.472, 7.257], [5.852, 9.241, 10.829], [13.983, 9.514, 6.691], [1.992, 0.542, 7.67], [10.449, 3.937, 13.502], [9.328, 0.697, 0.769], [5.805, 0.212, 0.064], [14.25, 2.364, 10.909], [1.895, 7.814, 1.984], [4.763, 10.938, 2.931], [1.31, 7.684, 6.296], [11.083, 10.777, 12.599], [6.269, 5.666, 12.429], [8.884, 8.496, 12.765], [3.624, 2.221, 5.165], [10.37, 13.606, 10.99], [8.765, 0.435, 4.05]], "Ge": [[9.223, 3.269, 6.621], [8.737, 6.825, 6.498], [6.631, 8.42, 3.953], [4.917, 2.491, 11.813], [12.043, 11.785, 4.952], [11.396, 2.999, 9.434], [2.993, 13.395, 1.764], [11.453, 7.9, 0.842]], "S": [[3.61, 9.632, 4.481], [6.073, 0.592, 12.158], [3.697, 8.575, 11.356], [7.134, 14.269, 9.195], [12.176, 13.166, 9.647]], "Se": [[12.968, 9.744, 0.75], [2.448, 12.042, 11.008], [11.952, 2.041, 11.555], [10.436, 1.757, 5.207], [4.173, 1.585, 7.468], [1.346, 1.486, 5.539], [4.977, 8.312, 5.653], [8.958, 2.031, 13.136], [4.398, 13.236, 3.663], [3.152, 9.745, 8.345], [2.561, 12.604, 6.998], [14.213, 4.758, 10.266], [7.024, 10.747, 3.652], [11.965, 12.969, 2.893], [11.928, 3.175, 0.96], [13.247, 13.12, 6.552], [0.035, 5.669, 6.565], [6.423, 11.622, 7.29], [3.372, 4.592, 5.446], [6.897, 0.647, 5.529], [2.237, 1.378, 1.917], [8.781, 8.559, 8.152], [3.892, 6.382, 2.265], [5.858, 11.616, 11.121], [7.973, 1.97, 2.385], [9.195, 8.76, 0.837], [9.421, 11.352, 10.942], [0.837, 6.078, 0.602], [8.594, 6.155, 12.024], [8.755, 7.42, 4.207], [9.949, 10.965, 5.638], [13.57, 10.049, 4.394], [10.523, 5.251, 6.461], [4.254, 12.66, 14.195], [1.135, 11.952, 1.751], [1.856, 6.245, 12.783], [12.829, 2.011, 7.82], [14.225, 1.017, 1.93], [13.035, 10.14, 11.296], [11.929, 6.994, 13.027], [9.218, 5.276, 0.825], [6.272, 4.009, 10.627], [12.124, 8.117, 7.261], [11.957, 5.262, 9.804], [3.032, 1.861, 10.528], [6.335, 4.246, 0.087], [6.766, 5.796, 7.269], [5.771, 7.68, 1.838], [3.115, 5.987, 8.848], [0.673, 2.458, 13.195], [12.047, 6.634, 2.747], [6.588, 9.132, 13.133], [9.151, 2.557, 8.919], [7.791, 13.198, 0.245], [2.609, 9.296, 0.294], [6.916, 3.668, 6.151], [0.755, 13.444, 11.872], [11.531, 13.134, 13.051], [4.161, 3.518, 13.828]]}}, "run_times": ["melt and quench on a learned NEP in LAMMPS, and an anneal on PET-MAD-S 1.6, 6 runs (100 atoms): 1,252 to 1,293 s each on 4 vCPUs (AMD EPYC).", "r²SCAN+rVV10 relaxation in VASP, 6 runs (100 atoms): 545 to 2,370 s each on 16 vCPUs (AMD EPYC, Intel Xeon).", "r²SCAN response to a field in VASP, 4 runs (100 atoms): 1,056 to 2,585 s each on 16 vCPUs (AMD EPYC, Intel Xeon).", "r²SCAN+rVV10 force constants in VASP, 4 runs (100 atoms): 545 to 1,087 s each on 16 vCPUs (AMD EPYC, Intel Xeon).", "r²SCAN+rVV10 elastic constants in VASP, 5 runs (100 atoms): 730 to 1,078 s each on 16 vCPUs (AMD EPYC, Intel Xeon).", "HSE06 levels in VASP, 4 runs (100 atoms): 170 to 270 s each on 16 vCPUs (AMD EPYC).", "r²SCAN optical spectrum in VASP, 4 runs (100 atoms): 351 to 1,029 s each on 16 vCPUs (AMD EPYC, Intel Xeon).", "r²SCAN+rVV10 elastic constants in VASP, with no result: 1,059 s on 16 vCPUs (Intel Xeon)."]}